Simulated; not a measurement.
{"formula": "CaZrO3", "space_group": "Pnma", "property": "effective masses", "method": {"name": "r²SCAN without spin–orbit coupling or phonons, as the bare bands' conductivity masses, averaged over each edge's carriers at 300 K", "program": "The DFT code and BoltzTraP2 26.3.1"}, "notes": ["A carrier's mass is the harmonic mean over directions.", "The distance to the next band is the least at one k-point, among the states within 0.1 eV of the edge.", "A density-of-states mass gives the effective density of states at 300 K, and can lie under the conductivity mass where a band isn't parabolic.", "The remaining notes are on the crystal's structure and ground state.", "A crystal with this formula and space group has been made, but this one began from another, predicted structure, and needn't have the same arrangement of atoms.", "The gap in r²SCAN is typically 20 to 30% too narrow, by our tests."], "caution": "Some of these results are doubtful; see the notes after them.", "structure": {"cell": {"a": 5.883, "b": 3.258, "c": 12.562}, "sites": [["Ca", "4c", 0.1551, 0.25, 0.204], ["Zr", "4c", 0.2581, 0.25, 0.9523], ["O", "4c", 0.0226, 0.25, 0.4089], ["O", "4c", 0.1565, 0.25, 0.7975], ["O", "4c", 0.3666, 0.25, 0.5483]], "relaxed_in": "r²SCAN", "starting_structure": "a calculated one from the Alexandria database"}, "values": {"electron_mass_mₑ": 3.8, "electron_masses_by_direction_mₑ": {"along a": 2.4, "along c": 5.0, "along b": 5.4}, "electron_density_of_states_mass_mₑ": 3.3, "effective_density_of_conduction_states_at_300_K_per_cm3": 1.5e+20, "conduction_bottom_at": "Γ", "distance_to_the_next_conduction_band_eV": 0.0, "hole_mass_mₑ": 1.9, "hole_masses_by_direction_mₑ": {"along a": 1.2, "along b": 2.6, "along c": 3.0}, "hole_density_of_states_mass_mₑ": 1.9, "effective_density_of_valence_states_at_300_K_per_cm3": 6.4e+19, "valence_top_at": "Γ", "distance_to_the_next_valence_band_eV": 0.0}, "ground_state": {"method": "r²SCAN", "program": "dft", "energy_above_hull_meV_per_atom": 59, "magnetic_order": "none"}, "notes_on_the_results": {"notes": ["The remaining notes are on the crystal's structure and ground state.", "The crystal lies 59 meV per atom above another structure of this formula, a measured one (COD 1532747) in space group Pnma too but with its atoms arranged differently."], "on_the_method": {"known_error": "We have no test on bands as narrow as its electrons', whose masses depend strongly on the functional, and whose real carriers often hop as small polarons, while in our tests the holes' masses of nine semiconductors were 13% off HSE06's."}}, "run_times": {"this_property": ["r²SCAN single point with band energies, 5 runs (20 atoms, 40 k-points): from 10 s (bands at 56 k-points) to 44 s (bands at 320 k-points) on 16 vCPUs (AMD EPYC), summing to 2.1 min.", "r²SCAN single point with band energies (20 atoms, 40 k-points, bands at 14 k-points): 17 s on 4 vCPUs (AMD EPYC).", "BoltzTraP2, band interpolation and Boltzmann transport (20 atoms, 8 bands, 336 irreducible k-points): 22 s on 4 vCPUs (AMD EPYC).", "Together these used 36 vCPU-minutes."]}}